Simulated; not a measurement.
{"title": "Infrared bands of the groups that end dried amorphous SiO₂, with strained, exposed Si and 1.4 free OH per nm²", "sort": "a face's ending", "surface": "dried amorphous SiO₂, with strained, exposed Si and 1.4 free OH per nm²", "series": [{"series": "faces that are ended with sparse OH", "what_changes": "the surface", "here": "dried amorphous SiO₂, with strained, exposed Si and 1.4 free OH per nm²"}], "method": {"structures": "The slab was cut from a glass that the learned potential PET-MAD-S 1.6 quenched from the melt, and that r²SCAN+rVV10 relaxed to zero stress. Its lower part is held, and the cut bonds there are capped with H or OH. That potential chose which silanols to condense, and annealed the top, and r²SCAN+rVV10 then chose among several forms. This is one patch of 1.5 nm² of one glass, whose sites differ from each other and from other patches'. It has strained small rings, and hollows about 5 Å deep. Its two silanols are a vicinal pair, with no hydrogen bond. One top Si is strongly flattened, and may be unusually reactive. r²SCAN+rVV10 in our DFT code relaxed the slab. The periodic cell is 12.05 by 12.04 Å at 91°, with about 10 Å of vacuum along z. For this record each method relaxed all but the 34 held atoms again, in that same cell, by our quasi-Newton optimiser on VASP's forces, to 0.015 eV/Å unless a doubt says otherwise.", "dft": "Plane-wave PAW DFT in VASP 6.6.1, with a cutoff of 520 eV, the Γ point alone, Gaussian smearing of 0.01 eV, a dipole correction, and no spin unless a note says so. A value is r²SCAN+rVV10's unless it names another method.", "vibrations": "Each method's force constants are from central differences of its forces, at ±0.03 Å, or ±0.015 Å for an H on C, N, O, F or another H. Only the atoms whose positions are listed move: the top's ending groups, and usually the atoms that hold them. The others are held in place, and atoms that a translation of the slab relates share their constants.", "bands": "A band gathers nearby modes with one assignment, and gives their summed intensity and their mean wavenumber, weighted by the intensities of r²SCAN+rVV10's modes. Another method's modes, and those with every moving H replaced by D, are matched by overlap, and left out where that is poor. Modes under 300 cm⁻¹ aren't given, nor the slab's own, nor most that are dark because like groups move out of phase. A band's coupling is the kinetic energy that the held neighbours would have as free masses, as a share of its own. It's stated from 4%, where the band is less sure, and the band is left out from 8%, or from 30% for a ligand's own motion. Some that are given still lie among the slab's own phonons, and would mix with them.", "assignments": "Our code makes the assignments, by each bond's share of the potential energy and the bends' kinetic energies. Shares are rough for bends, and for bonds in a ring or a bridge, so a name with a share under half is unsure too. “On” lists a group's bonded neighbours, and a dash says nothing of a bond's order. A force constant is the Cartesian one between the bond's two atoms, along the bond, and not a valence one.", "intensities": "An intensity is the usual double-harmonic one, per mole of cells, for only the named directions of the field. The normal one is from the slope of the whole cell's dipole, so it includes the slab's screening, and is that for a field in the vacuum. No in-plane one is given for a structure with spin, a gap under 0.5 eV or Born charges that failed our checks, where a band that looks weak may be strong for a field along the surface.", "anharmonicity": "“With anharmonicity” is an estimate for stretches of H, which takes each bond as a Morse oscillator whose exponent is from DFT's forces at ±0.06 Å, with one exponent for all of a carbon's H. It's rough for hydrogen-bonded groups."}, "known_errors": ["Against 27 measured bands of groups on oxides and nitrides, mostly as powders or films, r²SCAN+rVV10's wavenumbers (with anharmonicity for stretches of H, and otherwise harmonic) are a median 1.5% off, or 27 cm⁻¹, with 11 too high. 25 are within 6%, and the worst is 9% off. Of 24 differences of 20 cm⁻¹ or more between like bands, 19 have the right sign, and their median error is 60%. 2 more measured bands couldn't be matched with a calculated one. 1 hadn't finished, and couldn't turn the verdict. That missed our marks, which were a median of 2.5%, nine in ten within 6%, four signs in five, and differences to 50%.", "Intensities weren't checked on surfaces. In 21 measured bands of 8 small gases, r²SCAN+rVV10's are a median 18% off, and lie between 0.7 and 1.6 times the measured ones, which are themselves unsure by 10 to 20%.", "On 10 structures, letting one more shell of atoms move moved the bands above 1200 cm⁻¹ by a median of under 0.1% (at most 0.9%), and moved or split the lower ones by a median 0.7% (at most 7.4%). The former's intensities of over 10 km/mol changed by a median of under 1% (at most 87%).", "On 10 structures, a cutoff of 800 eV with finer grids (or on a metal a finer k-mesh and semicore shells) moved the bands above 1200 cm⁻¹ by a median 0.4% (at most 0.9%), and moved or split the lower ones by a median 0.2% (at most 2.1%). The former's intensities of over 10 km/mol changed by a median 3% (at most 25%).", "Wavenumbers are unscaled, and are for this one structure at rest, with its periodic images moving in phase. Overtones, Fermi resonances, line widths, temperature, other conformers and sites, and coupling to groups that are held are all left out."], "on_this_surface": {"moving_atoms": "Si₂H₂O₂", "modes_given": "6 of 18", "bands": [{"assignment": "O–H stretch of OH on Si", "at": "O91 O94", "modes": 2, "harmonic_per_cm": {"r²SCAN+rVV10": 3847, "rev-vdW-DF2": 3716}, "range_per_cm": [3846, 3851], "with_anharmonicity_per_cm": 3661, "harmonic_with_D_per_cm": 2801, "normal_intensity_km_per_mol": {"r²SCAN+rVV10": 5.1, "rev-vdW-DF2": 5.4}, "bond_Å": {"r²SCAN+rVV10": 0.959, "rev-vdW-DF2": 0.97}, "force_constant_eV_per_Å2": 50.8}, {"assignment": "Si–O stretch of OH on Si", "at": "O91 O94", "mixed_with": "motion of the slab's own bonds (16%)", "modes": 2, "harmonic_per_cm": {"r²SCAN+rVV10": 958, "rev-vdW-DF2": 929}, "range_per_cm": [955, 966], "harmonic_with_D_per_cm": 937, "normal_intensity_km_per_mol": {"r²SCAN+rVV10": 32, "rev-vdW-DF2": 23}, "bond_Å": {"r²SCAN+rVV10": 1.619, "rev-vdW-DF2": 1.632}, "force_constant_eV_per_Å2": 28.5}, {"assignment": "bend of OH on Si", "at": "O91 O94", "share_percent": 71, "mixed_with": "motion of the slab's own bonds (18%)", "modes": 1, "harmonic_per_cm": {"r²SCAN+rVV10": 870, "rev-vdW-DF2": 851}, "normal_intensity_km_per_mol": {"r²SCAN+rVV10": 89, "rev-vdW-DF2": 97}}, {"assignment": "bend of OH on Si", "at": "O91 O94", "share_percent": 73, "mixed_with": "Si–O stretch of OH on Si (15%)", "modes": 1, "harmonic_per_cm": {"r²SCAN+rVV10": 835, "rev-vdW-DF2": 820}, "harmonic_with_D_per_cm": 697, "normal_intensity_km_per_mol": {"r²SCAN+rVV10": 12, "rev-vdW-DF2": 3.2}}], "strongest_left_out_for_their_coupling": ["torsion of OH on Si"], "agreement": "rev-vdW-DF2's wavenumbers lie a mean 2.6% below r²SCAN+rVV10's, and it agrees on the order of 3 of 3 pairs of bands 20 to 200 cm⁻¹ apart.", "positions_Å": "Si72 8.25 5.69 13.51; Si79 11.40 6.35 13.70; O91 7.22 6.63 14.33; H92 7.24 7.57 14.17; O94 12.14 5.25 14.63; H95 11.71 4.40 14.76"}, "notes": ["PBEsol gives no values on this surface. It relaxed to another structure than r²SCAN+rVV10's, in which O50–Si71 formed."], "run_times": ["r²SCAN+rVV10 relaxation in VASP, after a rough warm-up in PBEsol (95 atoms): 1,310 s on 32 vCPUs (AMD EPYC).", "r²SCAN+rVV10 force constants and dipole derivatives by finite differences in VASP, after a rough warm-up in PBEsol, 2 runs (95 atoms): 2,510 to 3,939 s each on 32 vCPUs (AMD EPYC, Intel Xeon).", "rev-vdW-DF2 relaxation in VASP, after a rough warm-up in PBEsol (95 atoms): 2,302 s on 16 vCPUs (AMD EPYC).", "rev-vdW-DF2 force constants and dipole derivatives by finite differences in VASP, after a rough warm-up in PBEsol (95 atoms): 3,247 s on 16 vCPUs (AMD EPYC).", "PBEsol relaxation in VASP, after a rough warm-up in PBEsol (95 atoms): 2,643 s on 16 vCPUs (AMD EPYC).", "PBEsol force constants and dipole derivatives by finite differences in VASP, after a rough warm-up in PBEsol (95 atoms): 1,810 s on 16 vCPUs (AMD EPYC).", "PBEsol Born charges by perturbation theory in VASP, after a rough warm-up in PBEsol (95 atoms): 1,671 s on 16 vCPUs (AMD EPYC)."]}